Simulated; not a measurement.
{"material": "amorphous Al₀.₉Si₀.₁O₀.₃₄N₀.₈ on GaN", "family": "amorphous insulators on GaN and silicon carbide", "design": {"channel": "GaN", "host": "Al", "guest": "Si", "share": 0.1, "nitrogen": 0.7}, "what": "one periodic stack of partly crystallised Al₀.₉Si₀.₁O₀.₃₄N₀.₈ and GaN(0001), with two interfaces", "formula": "Al63Ga120H18N181O26Si7", "method": "Quenched from the melt with the learned potential PET-MAD, and partly relaxed in r²SCAN with the channel's inner planes held. The barriers use this stack's line-up, HSE06 edges for the channel, and dielectric-dependent PBE0 edges for the vibrating glass. The channel is two mirrored halves, whose backs are capped with hydrogen and face each other across a gap.", "check_against_measurements": {"summary": "Barriers for holes were compared with 18 photoemission values from three groups, mostly of simple oxides on GaN. A change of insulator within one group's values was 0.63 eV off, against 1.03 eV for predicting no change, but among the metal oxides alone it was hardly better than predicting no change. Barriers for electrons failed the same check (1.6 eV off, no better than no change), and oxynitrides, the interface's own dipole and the other properties are unchecked.", "properties": {"barrier for holes": {"bar": "missed, with an error in a change of 0.63 eV, where 0.5 was allowed and predicting no change gives 1.03", "least_change_taken_as_resolved": "0.65 eV"}}, "failed": {"barrier for electrons": "an error in a change of 1.63 eV, against a bar of 0.50 and 1.60 for predicting no change"}}, "known_limit": "Against 12 measured cases on GaN and SiC, ten of this method's conduction edges were within about 0.8 eV, as often high as low. MgO's was about 3 eV too low, and that of an oxide of Al and Ti 1.5 eV too high. So a change in the barrier for electrons between insulators was no better than predicting none.", "caveats": ["By our own rule, a cell is partly crystallised if its cations' strongest Bragg peak is over half a perfect crystal's. Glassy ones have 0.15 to 0.4 of it, and some lie between.", "The hybrid's gaps of these glasses can miss those of real films by about 2 eV either way. Silica's is 9.9 eV against a measured 8.9 (Afanas'ev and Stesmans, 2000), and MgO's barriers on GaN are 2.3 eV for holes and 0.1 for electrons, against a measured 1.2 and 2.8 (Supardan and colleagues, 2019)."], "quench_ps": 13.8, "partly_crystallised": true, "strongest_bragg_peak_of_the_cations": 0.54, "barriers_ev": {"electrons": 1.669, "holes": -0.301}, "r2scan_gap_at_one_k_point_ev": 0.787, "largest_force_left_ev_angstrom": 0.121, "structure_from_learned_potential": {"lattice_angstrom": [[9.567, 5.524, 0.0], [-9.567, 5.524, 0.0], [0.0, 0.0, 48.198]], "sites_fractional": [["Ga", 0.0076, 0.5077, 0.584], ["Ga", 0.1739, 0.8419, 0.5823], ["Ga", 0.0106, 0.0083, 0.583], ["Ga", 0.1711, 0.3397, 0.5835], ["Ga", 0.3398, 0.6735, 0.5803], ["Ga", 0.3389, 0.1712, 0.5817], ["Ga", 0.5049, 0.5054, 0.581], ["Ga", 0.6762, 0.8398, 0.5821], ["Ga", 0.5085, 0.0073, 0.5818], ["Ga", 0.6714, 0.3372, 0.5804], ["Ga", 0.8402, 0.6731, 0.5819], ["Ga", 0.8434, 0.172, 0.5825], ["N", 0.1746, 0.6759, 0.5687], ["N", 0.3406, 0.006, 0.5684], ["N", 0.173, 0.1746, 0.569], ["N", 0.3364, 0.5047, 0.5689], ["N", 0.5079, 0.8391, 0.5688], ["N", 0.5038, 0.3375, 0.568], ["N", 0.6725, 0.6718, 0.5683], ["N", 0.8429, 0.0058, 0.5689], ["N", 0.6766, 0.1724, 0.569], ["N", 0.8393, 0.5046, 0.5691], ["N", 0.0068, 0.8402, 0.569], ["N", 0.0057, 0.3396, 0.5696], ["Ga", 0.1672, 0.6678, 0.5283], ["Ga", 0.3339, 0.0004, 0.5281], ["Ga", 0.1672, 0.1676, 0.5284], ["Ga", 0.3332, 0.5, 0.5281], ["Ga", 0.5011, 0.8341, 0.5281], ["Ga", 0.5, 0.3335, 0.5278], ["Ga", 0.6676, 0.6674, 0.528], ["Ga", 0.8348, 0.0007, 0.5283], ["Ga", 0.6682, 0.1672, 0.5281], ["Ga", 0.8347, 0.5009, 0.5284], ["Ga", 0.0009, 0.8344, 0.5283], ["Ga", 0.0008, 0.3344, 0.5288], ["N", 0.0, 0.5, 0.515], ["N", 0.1667, 0.8333, 0.515], ["N", 0.0, 0.0, 0.515], ["N", 0.1667, 0.3333, 0.515], ["N", 0.3333, 0.6667, 0.515], ["N", 0.3333, 0.1667, 0.515], ["N", 0.5, 0.5, 0.515], ["N", 0.6667, 0.8333, 0.515], ["N", 0.5, 0.0, 0.515], ["N", 0.6667, 0.3333, 0.515], ["N", 0.8333, 0.6667, 0.515], ["N", 0.8333, 0.1667, 0.515], ["Ga", 0.0, 0.5, 0.4744], ["Ga", 0.1667, 0.8333, 0.4744], ["Ga", 0.0, 0.0, 0.4744], ["Ga", 0.1667, 0.3333, 0.4744], ["Ga", 0.3333, 0.6667, 0.4744], ["Ga", 0.3333, 0.1667, 0.4744], ["Ga", 0.5, 0.5, 0.4744], ["Ga", 0.6667, 0.8333, 0.4744], ["Ga", 0.5, 0.0, 0.4744], ["Ga", 0.6667, 0.3333, 0.4744], ["Ga", 0.8333, 0.6667, 0.4744], ["Ga", 0.8333, 0.1667, 0.4744], ["N", 0.1667, 0.6667, 0.4611], ["N", 0.3333, 1.0, 0.4611], ["N", 0.1667, 0.1667, 0.4611], ["N", 0.3333, 0.5, 0.4611], ["N", 0.5, 0.8333, 0.4611], ["N", 0.5, 0.3333, 0.4611], ["N", 0.6667, 0.6667, 0.4611], ["N", 0.8333, 1.0, 0.4611], ["N", 0.6667, 0.1667, 0.4611], ["N", 0.8333, 0.5, 0.4611], ["N", 0.0, 0.8333, 0.4611], ["N", 1.0, 0.3333, 0.4611], ["Ga", 0.1667, 0.6667, 0.4205], ["Ga", 0.3333, 1.0, 0.4205], ["Ga", 0.1667, 0.1667, 0.4205], ["Ga", 0.3333, 0.5, 0.4205], ["Ga", 0.5, 0.8333, 0.4205], ["Ga", 0.5, 0.3333, 0.4205], ["Ga", 0.6667, 0.6667, 0.4205], ["Ga", 0.8333, 1.0, 0.4205], ["Ga", 0.6667, 0.1667, 0.4205], ["Ga", 0.8333, 0.5, 0.4205], ["Ga", 0.0, 0.8333, 0.4205], ["Ga", 1.0, 0.3333, 0.4205], ["N", 0.0, 0.5, 0.4072], ["N", 0.1667, 0.8333, 0.4072], ["N", 0.0, 0.0, 0.4072], ["N", 0.1667, 0.3333, 0.4072], ["N", 0.3333, 0.6667, 0.4072], ["N", 0.3333, 0.1667, 0.4072], ["N", 0.5, 0.5, 0.4072], ["N", 0.6667, 0.8333, 0.4072], ["N", 0.5, 0.0, 0.4072], ["N", 0.6667, 0.3333, 0.4072], ["N", 0.8333, 0.6667, 0.4072], ["N", 0.8333, 0.1667, 0.4072], ["Ga", 0.0, 0.5, 0.3666], ["Ga", 0.1667, 0.8333, 0.3666], ["Ga", 0.0, 0.0, 0.3666], ["Ga", 0.1667, 0.3333, 0.3666], ["Ga", 0.3333, 0.6667, 0.3666], ["Ga", 0.3333, 0.1667, 0.3666], ["Ga", 0.5, 0.5, 0.3666], ["Ga", 0.6667, 0.8333, 0.3666], ["Ga", 0.5, 0.0, 0.3666], ["Ga", 0.6667, 0.3333, 0.3666], ["Ga", 0.8333, 0.6667, 0.3666], ["Ga", 0.8333, 0.1667, 0.3666], ["N", 0.1667, 0.6667, 0.3533], ["N", 0.3333, 1.0, 0.3533], ["N", 0.1667, 0.1667, 0.3533], ["N", 0.3333, 0.5, 0.3533], ["N", 0.5, 0.8333, 0.3533], ["N", 0.5, 0.3333, 0.3533], ["N", 0.6667, 0.6667, 0.3533], ["N", 0.8333, 1.0, 0.3533], ["N", 0.6667, 0.1667, 0.3533], ["N", 0.8333, 0.5, 0.3533], ["N", 0.0, 0.8333, 0.3533], ["N", 1.0, 0.3333, 0.3533], ["H", 0.3333, 1.0, 0.3321], ["H", 0.1667, 0.1667, 0.3321], ["H", 0.3333, 0.5, 0.3321], ["H", 0.5, 0.8333, 0.3321], ["H", 0.6667, 0.6667, 0.3321], ["H", 0.6667, 0.1667, 0.3321], ["H", 0.8333, 0.5, 0.3321], ["H", 0.0, 0.8333, 0.3321], ["H", 1.0, 0.3333, 0.3321], ["Ga", 0.0067, 0.5008, 0.0005], ["Ga", 0.1697, 0.8325, 0.9981], ["Ga", 0.0072, 0.0021, 0.0002], ["Ga", 0.1721, 0.3373, 0.9997], ["Ga", 0.3377, 0.6687, 0.0018], ["Ga", 0.3376, 0.1655, 0.0007], ["Ga", 0.5105, 0.5058, 0.0004], ["Ga", 0.6729, 0.8351, 0.9994], ["Ga", 0.5033, 0.9997, 0.9995], ["Ga", 0.6756, 0.3347, 0.0008], ["Ga", 0.8406, 0.6703, 0.9995], ["Ga", 0.8403, 0.1702, 0.9988], ["N", 0.1714, 0.6675, 0.0137], ["N", 0.3379, 0.9999, 0.0133], ["N", 0.1725, 0.1702, 0.0132], ["N", 0.3402, 0.5027, 0.0132], ["N", 0.5055, 0.835, 0.0128], ["N", 0.5072, 0.335, 0.0127], ["N", 0.6731, 0.6711, 0.0139], ["N", 0.8385, 0.0009, 0.0129], ["N", 0.6699, 0.1659, 0.0124], ["N", 0.8391, 0.5004, 0.0136], ["N", 0.0071, 0.8367, 0.0131], ["N", 0.0061, 0.3353, 0.014], ["Ga", 0.1669, 0.6671, 0.054], ["Ga", 0.3335, 0.9993, 0.0537], ["Ga", 0.1671, 0.1671, 0.0538], ["Ga", 0.3339, 0.4999, 0.054], ["Ga", 0.5012, 0.8339, 0.0539], ["Ga", 0.501, 0.3336, 0.0538], ["Ga", 0.6679, 0.6676, 0.054], ["Ga", 0.8341, 0.0002, 0.0535], ["Ga", 0.6672, 0.1664, 0.0536], ["Ga", 0.8342, 0.5004, 0.054], ["Ga", 0.0011, 0.8338, 0.0536], ["Ga", 0.0006, 0.3335, 0.054], ["N", 0.0, 0.5, 0.0672], ["N", 0.1667, 0.8333, 0.0672], ["N", 0.0, 0.0, 0.0672], ["N", 0.1667, 0.3333, 0.0672], ["N", 0.3333, 0.6667, 0.0672], ["N", 0.3333, 0.1667, 0.0672], ["N", 0.5, 0.5, 0.0672], ["N", 0.6667, 0.8333, 0.0672], ["N", 0.5, 0.0, 0.0672], ["N", 0.6667, 0.3333, 0.0672], ["N", 0.8333, 0.6667, 0.0672], ["N", 0.8333, 0.1667, 0.0672], ["Ga", 0.0, 0.5, 0.1078], ["Ga", 0.1667, 0.8333, 0.1078], ["Ga", 0.0, 0.0, 0.1078], ["Ga", 0.1667, 0.3333, 0.1078], ["Ga", 0.3333, 0.6667, 0.1078], ["Ga", 0.3333, 0.1667, 0.1078], ["Ga", 0.5, 0.5, 0.1078], ["Ga", 0.6667, 0.8333, 0.1078], ["Ga", 0.5, 0.0, 0.1078], ["Ga", 0.6667, 0.3333, 0.1078], ["Ga", 0.8333, 0.6667, 0.1078], ["Ga", 0.8333, 0.1667, 0.1078], ["N", 0.1667, 0.6667, 0.1211], ["N", 0.3333, 1.0, 0.1211], ["N", 0.1667, 0.1667, 0.1211], ["N", 0.3333, 0.5, 0.1211], ["N", 0.5, 0.8333, 0.1211], ["N", 0.5, 0.3333, 0.1211], ["N", 0.6667, 0.6667, 0.1211], ["N", 0.8333, 1.0, 0.1211], ["N", 0.6667, 0.1667, 0.1211], ["N", 0.8333, 0.5, 0.1211], ["N", 0.0, 0.8333, 0.1211], ["N", 1.0, 0.3333, 0.1211], ["Ga", 0.1667, 0.6667, 0.1617], ["Ga", 0.3333, 1.0, 0.1617], ["Ga", 0.1667, 0.1667, 0.1617], ["Ga", 0.3333, 0.5, 0.1617], ["Ga", 0.5, 0.8333, 0.1617], ["Ga", 0.5, 0.3333, 0.1617], ["Ga", 0.6667, 0.6667, 0.1617], ["Ga", 0.8333, 1.0, 0.1617], ["Ga", 0.6667, 0.1667, 0.1617], ["Ga", 0.8333, 0.5, 0.1617], ["Ga", 0.0, 0.8333, 0.1617], ["Ga", 1.0, 0.3333, 0.1617], ["N", 0.0, 0.5, 0.1749], ["N", 0.1667, 0.8333, 0.1749], ["N", 0.0, 0.0, 0.1749], ["N", 0.1667, 0.3333, 0.1749], ["N", 0.3333, 0.6667, 0.1749], ["N", 0.3333, 0.1667, 0.1749], ["N", 0.5, 0.5, 0.1749], ["N", 0.6667, 0.8333, 0.1749], ["N", 0.5, 0.0, 0.1749], ["N", 0.6667, 0.3333, 0.1749], ["N", 0.8333, 0.6667, 0.1749], ["N", 0.8333, 0.1667, 0.1749], ["Ga", 0.0, 0.5, 0.2155], ["Ga", 0.1667, 0.8333, 0.2155], ["Ga", 0.0, 0.0, 0.2155], ["Ga", 0.1667, 0.3333, 0.2155], ["Ga", 0.3333, 0.6667, 0.2155], ["Ga", 0.3333, 0.1667, 0.2155], ["Ga", 0.5, 0.5, 0.2155], ["Ga", 0.6667, 0.8333, 0.2155], ["Ga", 0.5, 0.0, 0.2155], ["Ga", 0.6667, 0.3333, 0.2155], ["Ga", 0.8333, 0.6667, 0.2155], ["Ga", 0.8333, 0.1667, 0.2155], ["N", 0.1667, 0.6667, 0.2288], ["N", 0.3333, 1.0, 0.2288], ["N", 0.1667, 0.1667, 0.2288], ["N", 0.3333, 0.5, 0.2288], ["N", 0.5, 0.8333, 0.2288], ["N", 0.5, 0.3333, 0.2288], ["N", 0.6667, 0.6667, 0.2288], ["N", 0.8333, 1.0, 0.2288], ["N", 0.6667, 0.1667, 0.2288], ["N", 0.8333, 0.5, 0.2288], ["N", 0.0, 0.8333, 0.2288], ["N", 1.0, 0.3333, 0.2288], ["H", 0.3333, 1.0, 0.25], ["H", 0.1667, 0.1667, 0.25], ["H", 0.3333, 0.5, 0.25], ["H", 0.5, 0.8333, 0.25], ["H", 0.6667, 0.6667, 0.25], ["H", 0.6667, 0.1667, 0.25], ["H", 0.8333, 0.5, 0.25], ["H", 0.0, 0.8333, 0.25], ["H", 1.0, 0.3333, 0.25], ["N", 0.1573, 0.646, 0.9075], ["Al", 0.0285, 0.0196, 0.6887], ["Al", 0.5264, 0.6801, 0.635], ["O", 0.8512, 0.1472, 0.6222], ["Al", 0.3569, 0.1716, 0.9], ["N", 0.4841, 0.8126, 0.9058], ["N", 0.6718, 0.0267, 0.6732], ["Al", 0.3103, 0.6368, 0.8934], ["O", 0.2389, 0.3382, 0.7652], ["Al", 0.0632, 0.5694, 0.6957], ["N", 0.3417, 0.1664, 0.9603], ["Al", 0.1707, 0.8232, 0.8945], ["N", 0.3532, 0.8474, 0.6718], ["Al", 0.5066, 0.338, 0.951], ["Al", 0.3838, 0.7016, 0.6856], ["N", 0.7239, 0.3791, 0.8222], ["Al", 0.6811, 0.2997, 0.9166], ["O", 0.9849, 0.3259, 0.9102], ["Si", 0.332, 0.0291, 0.7947], ["Al", 0.0352, 0.5067, 0.785], ["Si", 0.1852, 0.0159, 0.636], ["O", 0.4697, 0.0029, 0.8597], ["Al", 0.7888, 0.5645, 0.822], ["Al", 0.168, 0.6655, 0.9467], ["N", 0.0621, 0.0008, 0.7246], ["Al", 0.3523, 0.8554, 0.6346], ["N", 0.189, 0.8057, 0.8568], ["Al", 0.7154, 0.7871, 0.6945], ["Al", 0.6382, 0.9461, 0.7386], ["N", 0.8361, 0.4803, 0.9098], ["Al", 0.8409, 0.6336, 0.8926], ["N", 0.7153, 0.6743, 0.8134], ["O", 0.0173, 0.0332, 0.9601], ["Al", 0.4271, 0.6339, 0.7399], ["N", 0.5149, 0.5064, 0.9601], ["N", 0.3785, 0.2197, 0.7245], ["N", 0.3549, 0.3346, 0.6729], ["Al", 0.7465, 0.8043, 0.8393], ["N", 0.0056, 0.6811, 0.6737], ["N", 0.3051, 0.086, 0.8272], ["Al", 0.8186, 0.5699, 0.6893], ["Al", 0.7756, 0.0359, 0.7909], ["Al", 0.429, 0.7996, 0.7925], ["Al", 0.0129, 0.1805, 0.6396], ["O", 0.4856, 0.9747, 0.9596], ["O", 0.3663, 0.2717, 0.8701], ["N", 0.1841, 0.3487, 0.9589], ["N", 0.3553, 0.4833, 0.7151], ["O", 0.9997, 0.8058, 0.901], ["Si", 0.3264, 0.8102, 0.7334], ["N", 0.1234, 0.2158, 0.8474], ["N", 0.9795, 0.3911, 0.7547], ["Al", 0.8181, 0.3433, 0.7359], ["Al", 0.0199, 0.7945, 0.7792], ["Al", 0.9952, 0.4784, 0.8935], ["N", 0.4705, 0.7961, 0.7199], ["N", 0.2821, 0.5113, 0.8631], ["Al", 0.9392, 0.0805, 0.8468], ["N", 0.1823, 0.8601, 0.6237], ["Al", 0.6808, 0.01, 0.6365], ["N", 0.5371, 0.6793, 0.6728], ["Al", 0.5099, 0.0174, 0.6883], ["Al", 0.231, 0.0313, 0.7382], ["N", 0.3658, 0.9056, 0.8084], ["Al", 0.6639, 0.2847, 0.79], ["Si", 0.9161, 0.9511, 0.7453], ["N", 0.8412, 0.6745, 0.6223], ["N", 0.3762, 0.3868, 0.8215], ["Al", 0.1247, 0.3971, 0.8416], ["N", 0.6764, 0.8399, 0.9582], ["N", 0.5057, 0.5079, 0.6212], ["N", 0.3347, 0.1679, 0.6225], ["O", 0.8523, 0.172, 0.8599], ["N", 0.5291, 0.5617, 0.7587], ["Al", 0.3017, 0.451, 0.7955], ["N", 0.1154, 0.4132, 0.803], ["Al", 0.5246, 0.5133, 0.6879], ["Al", 0.1706, 0.5108, 0.6374], ["N", 0.011, 0.5016, 0.9602], ["Al", 0.5108, 0.8374, 0.9449], ["N", 0.331, 0.9947, 0.9082], ["O", 0.3461, 0.6662, 0.959], ["N", 0.7037, 0.6205, 0.7098], ["N", 0.6137, 0.8803, 0.7758], ["N", 0.0169, 0.1855, 0.6798], ["O", 0.6786, 0.3512, 0.9581], ["N", 0.3906, 0.5324, 0.91], ["Al", 0.5622, 0.6931, 0.8961], ["Al", 0.1832, 0.8356, 0.6864], ["O", 0.8758, 0.6328, 0.8559], ["O", 0.4814, 0.1526, 0.7782], ["O", 0.868, 0.8716, 0.6716], ["N", 0.9944, 0.6405, 0.8022], ["Al", 0.0088, 0.3358, 0.9482], ["Si", 0.3623, 0.1907, 0.687], ["Al", 0.811, 0.1, 0.6983], ["Al", 0.8226, 0.2982, 0.836], ["Al", 0.0094, 0.6768, 0.6357], ["O", 0.357, 0.685, 0.623], ["Al", 0.8558, 0.5187, 0.9489], ["O", 0.8076, 0.9712, 0.8221], ["N", 0.1943, 0.0236, 0.6733], ["N", 0.1754, 0.345, 0.6248], ["Al", 0.8363, 0.1603, 0.8975], ["O", 0.2275, 0.2166, 0.9124], ["O", 0.5193, 0.2993, 0.9154], ["Al", 0.5014, 0.9898, 0.8944], ["O", 0.3203, 0.7116, 0.7617], ["N", 0.7849, 0.9374, 0.7202], ["Al", 0.6011, 0.6927, 0.788], ["N", 0.0396, 0.5404, 0.6219], ["O", 0.8809, 0.9134, 0.8641], ["Si", 0.3304, 0.9429, 0.841], ["N", 0.6886, 0.1393, 0.7274], ["N", 0.8307, 0.6568, 0.9613], ["Al", 0.4385, 0.5633, 0.8389], ["O", 0.8726, 0.0258, 0.9124], ["O", 0.7624, 0.1866, 0.8024], ["Si", 0.2893, 0.2303, 0.8379], ["N", 0.8594, 0.1763, 0.9605], ["N", 0.6682, 0.1413, 0.9053], ["N", 0.1902, 0.9579, 0.7734], ["Al", 0.3799, 0.3774, 0.7419], ["Al", 0.0479, 0.2802, 0.7698], ["Al", 0.2887, 0.371, 0.8872], ["N", 0.9286, 0.0853, 0.7674], ["O", 0.6432, 0.3361, 0.6195], ["N", 0.3811, 0.9855, 0.728], ["N", 0.1941, 0.5271, 0.6759], ["N", 0.4899, 0.1646, 0.6742], ["Al", 0.8503, 0.8445, 0.635], ["N", 0.5175, 0.015, 0.6216], ["Al", 0.3438, 0.3415, 0.6345], ["N", 0.1726, 0.723, 0.7172], ["Al", 0.2133, 0.3746, 0.6886], ["Al", 0.3332, 0.992, 0.9475], ["N", 0.0265, 0.0132, 0.625], ["N", 0.1918, 0.8279, 0.9599], ["N", 0.428, 0.6434, 0.8061], ["Al", 0.3552, 0.5055, 0.9472], ["N", 0.7279, 0.7071, 0.9081], ["N", 0.6884, 0.3814, 0.754], ["Al", 0.0418, 0.6473, 0.8414], ["Al", 0.672, 0.5045, 0.6315], ["Al", 0.8876, 0.8817, 0.8994], ["O", 0.8787, 0.4562, 0.7048], ["Al", 0.5265, 0.1779, 0.7396], ["Al", 0.8469, 0.0154, 0.9497], ["N", 0.9947, 0.4573, 0.8541], ["N", 0.8669, 0.7791, 0.7598], ["Al", 0.5103, 0.1753, 0.6364], ["N", 0.6843, 0.8448, 0.6223], ["Al", 0.7099, 0.5891, 0.7475], ["Al", 0.1828, 0.1824, 0.9485], ["O", 0.6662, 0.4877, 0.667], ["O", 0.5837, 0.7002, 0.8592], ["Al", 0.6905, 0.6752, 0.9473]]}, "structure_after_r2scan": {"lattice_angstrom": [[9.567, 5.524, 0.0], [-9.567, 5.524, 0.0], [0.0, 0.0, 48.198]], "sites_fractional": [["Ga", 0.0014, 0.5048, 0.5839], ["Ga", 0.1675, 0.8389, 0.5826], ["Ga", 0.0044, 0.005, 0.5831], ["Ga", 0.1648, 0.3365, 0.5837], ["Ga", 0.3339, 0.6708, 0.5808], ["Ga", 0.3328, 0.1679, 0.582], ["Ga", 0.4983, 0.502, 0.5811], ["Ga", 0.6696, 0.836, 0.582], ["Ga", 0.5015, 0.004, 0.5819], ["Ga", 0.6654, 0.3336, 0.5808], ["Ga", 0.8335, 0.6696, 0.5819], ["Ga", 0.8374, 0.1685, 0.5824], ["N", 0.1695, 0.6735, 0.5687], ["N", 0.3345, 0.0032, 0.5684], ["N", 0.1675, 0.1716, 0.5691], ["N", 0.3304, 0.5023, 0.5689], ["N", 0.502, 0.8363, 0.5687], ["N", 0.4982, 0.3342, 0.5681], ["N", 0.6664, 0.6683, 0.5681], ["N", 0.8373, 0.0025, 0.5688], ["N", 0.671, 0.1694, 0.5691], ["N", 0.8331, 0.5014, 0.5691], ["N", 0.001, 0.8372, 0.5689], ["N", 0.0001, 0.3366, 0.5695], ["Ga", 0.1669, 0.6678, 0.5284], ["Ga", 0.3332, 0.0002, 0.5282], ["Ga", 0.1666, 0.1674, 0.5286], ["Ga", 0.3324, 0.4998, 0.5283], ["Ga", 0.5004, 0.8337, 0.5282], ["Ga", 0.4993, 0.3331, 0.528], ["Ga", 0.6669, 0.667, 0.5281], ["Ga", 0.8343, 0.0003, 0.5284], ["Ga", 0.6676, 0.167, 0.5283], ["Ga", 0.8338, 0.5004, 0.5285], ["Ga", 0.0003, 0.8341, 0.5284], ["Ga", 0.0002, 0.334, 0.5288], ["N", 0.0, 0.5, 0.515], ["N", 0.1667, 0.8333, 0.515], ["N", 0.0, 0.0, 0.515], ["N", 0.1667, 0.3333, 0.515], ["N", 0.3333, 0.6667, 0.515], ["N", 0.3333, 0.1667, 0.515], ["N", 0.5, 0.5, 0.515], ["N", 0.6667, 0.8333, 0.515], ["N", 0.5, 0.0, 0.515], ["N", 0.6667, 0.3333, 0.515], ["N", 0.8333, 0.6667, 0.515], ["N", 0.8333, 0.1667, 0.515], ["Ga", 0.0, 0.5, 0.4744], ["Ga", 0.1667, 0.8333, 0.4744], ["Ga", 0.0, 0.0, 0.4744], ["Ga", 0.1667, 0.3333, 0.4744], ["Ga", 0.3333, 0.6667, 0.4744], ["Ga", 0.3333, 0.1667, 0.4744], ["Ga", 0.5, 0.5, 0.4744], ["Ga", 0.6667, 0.8333, 0.4744], ["Ga", 0.5, 0.0, 0.4744], ["Ga", 0.6667, 0.3333, 0.4744], ["Ga", 0.8333, 0.6667, 0.4744], ["Ga", 0.8333, 0.1667, 0.4744], ["N", 0.1667, 0.6667, 0.4611], ["N", 0.3333, 1.0, 0.4611], ["N", 0.1667, 0.1667, 0.4611], ["N", 0.3333, 0.5, 0.4611], ["N", 0.5, 0.8333, 0.4611], ["N", 0.5, 0.3333, 0.4611], ["N", 0.6667, 0.6667, 0.4611], ["N", 0.8333, 1.0, 0.4611], ["N", 0.6667, 0.1667, 0.4611], ["N", 0.8333, 0.5, 0.4611], ["N", 0.0, 0.8333, 0.4611], ["N", 1.0, 0.3333, 0.4611], ["Ga", 0.1667, 0.6667, 0.4205], ["Ga", 0.3333, 1.0, 0.4205], ["Ga", 0.1667, 0.1667, 0.4205], ["Ga", 0.3333, 0.5, 0.4205], ["Ga", 0.5, 0.8333, 0.4205], ["Ga", 0.5, 0.3333, 0.4205], ["Ga", 0.6667, 0.6667, 0.4205], ["Ga", 0.8333, 1.0, 0.4205], ["Ga", 0.6667, 0.1667, 0.4205], ["Ga", 0.8333, 0.5, 0.4205], ["Ga", 0.0, 0.8333, 0.4205], ["Ga", 1.0, 0.3333, 0.4205], ["N", 0.0, 0.5, 0.4072], ["N", 0.1667, 0.8333, 0.4072], ["N", 0.0, 0.0, 0.4072], ["N", 0.1667, 0.3333, 0.4072], ["N", 0.3333, 0.6667, 0.4072], ["N", 0.3333, 0.1667, 0.4072], ["N", 0.5, 0.5, 0.4072], ["N", 0.6667, 0.8333, 0.4072], ["N", 0.5, 0.0, 0.4072], ["N", 0.6667, 0.3333, 0.4072], ["N", 0.8333, 0.6667, 0.4072], ["N", 0.8333, 0.1667, 0.4072], ["Ga", 0.0, 0.5, 0.3666], ["Ga", 0.1667, 0.8333, 0.3666], ["Ga", 0.0, 0.0, 0.3666], ["Ga", 0.1667, 0.3333, 0.3666], ["Ga", 0.3333, 0.6667, 0.3666], ["Ga", 0.3333, 0.1667, 0.3666], ["Ga", 0.5, 0.5, 0.3666], ["Ga", 0.6667, 0.8333, 0.3666], ["Ga", 0.5, 0.0, 0.3666], ["Ga", 0.6667, 0.3333, 0.3666], ["Ga", 0.8333, 0.6667, 0.3666], ["Ga", 0.8333, 0.1667, 0.3666], ["N", 0.1667, 0.6667, 0.3533], ["N", 0.3333, 1.0, 0.3533], ["N", 0.1667, 0.1667, 0.3533], ["N", 0.3333, 0.5, 0.3533], ["N", 0.5, 0.8333, 0.3533], ["N", 0.5, 0.3333, 0.3533], ["N", 0.6667, 0.6667, 0.3533], ["N", 0.8333, 1.0, 0.3533], ["N", 0.6667, 0.1667, 0.3533], ["N", 0.8333, 0.5, 0.3533], ["N", 0.0, 0.8333, 0.3533], ["N", 1.0, 0.3333, 0.3533], ["H", 0.3333, 1.0, 0.3321], ["H", 0.1667, 0.1667, 0.3321], ["H", 0.3333, 0.5, 0.3321], ["H", 0.5, 0.8333, 0.3321], ["H", 0.6667, 0.6667, 0.3321], ["H", 0.6667, 0.1667, 0.3321], ["H", 0.8333, 0.5, 0.3321], ["H", 0.0, 0.8333, 0.3321], ["H", 1.0, 0.3333, 0.3321], ["Ga", 0.9985, 0.495, 0.0005], ["Ga", 0.1629, 0.8266, 0.9984], ["Ga", 0.9995, 0.9971, 0.0004], ["Ga", 0.1644, 0.3323, 0.9998], ["Ga", 0.3309, 0.6637, 0.0016], ["Ga", 0.33, 0.16, 0.0008], ["Ga", 0.503, 0.5, 0.0002], ["Ga", 0.6651, 0.8295, 0.9994], ["Ga", 0.4964, 0.995, 0.9994], ["Ga", 0.6679, 0.3299, 0.0004], ["Ga", 0.8335, 0.665, 0.9991], ["Ga", 0.8331, 0.1645, 0.9991], ["N", 0.165, 0.6618, 0.0138], ["N", 0.3317, 0.995, 0.0134], ["N", 0.1655, 0.1655, 0.0134], ["N", 0.3337, 0.4982, 0.0132], ["N", 0.4986, 0.8305, 0.0129], ["N", 0.5003, 0.33, 0.0129], ["N", 0.6664, 0.6659, 0.0138], ["N", 0.8315, 0.9954, 0.0132], ["N", 0.6632, 0.1617, 0.0125], ["N", 0.8321, 0.4956, 0.0136], ["N", 0.0003, 0.8319, 0.0131], ["N", 0.9993, 0.3304, 0.0141], ["Ga", 0.1662, 0.6663, 0.054], ["Ga", 0.3329, 0.9988, 0.0537], ["Ga", 0.1662, 0.1666, 0.0539], ["Ga", 0.3332, 0.4995, 0.0539], ["Ga", 0.5003, 0.8333, 0.0538], ["Ga", 0.5003, 0.3331, 0.0538], ["Ga", 0.6672, 0.6671, 0.0538], ["Ga", 0.8332, 0.9994, 0.0536], ["Ga", 0.6663, 0.166, 0.0535], ["Ga", 0.8333, 0.4998, 0.0539], ["Ga", 0.0002, 0.8331, 0.0535], ["Ga", 1.0, 0.3331, 0.054], ["N", 0.0, 0.5, 0.0672], ["N", 0.1667, 0.8333, 0.0672], ["N", 0.0, 0.0, 0.0672], ["N", 0.1667, 0.3333, 0.0672], ["N", 0.3333, 0.6667, 0.0672], ["N", 0.3333, 0.1667, 0.0672], ["N", 0.5, 0.5, 0.0672], ["N", 0.6667, 0.8333, 0.0672], ["N", 0.5, 0.0, 0.0672], ["N", 0.6667, 0.3333, 0.0672], ["N", 0.8333, 0.6667, 0.0672], ["N", 0.8333, 0.1667, 0.0672], ["Ga", 0.0, 0.5, 0.1078], ["Ga", 0.1667, 0.8333, 0.1078], ["Ga", 0.0, 0.0, 0.1078], ["Ga", 0.1667, 0.3333, 0.1078], ["Ga", 0.3333, 0.6667, 0.1078], ["Ga", 0.3333, 0.1667, 0.1078], ["Ga", 0.5, 0.5, 0.1078], ["Ga", 0.6667, 0.8333, 0.1078], ["Ga", 0.5, 0.0, 0.1078], ["Ga", 0.6667, 0.3333, 0.1078], ["Ga", 0.8333, 0.6667, 0.1078], ["Ga", 0.8333, 0.1667, 0.1078], ["N", 0.1667, 0.6667, 0.1211], ["N", 0.3333, 1.0, 0.1211], ["N", 0.1667, 0.1667, 0.1211], ["N", 0.3333, 0.5, 0.1211], ["N", 0.5, 0.8333, 0.1211], ["N", 0.5, 0.3333, 0.1211], ["N", 0.6667, 0.6667, 0.1211], ["N", 0.8333, 1.0, 0.1211], ["N", 0.6667, 0.1667, 0.1211], ["N", 0.8333, 0.5, 0.1211], ["N", 0.0, 0.8333, 0.1211], ["N", 1.0, 0.3333, 0.1211], ["Ga", 0.1667, 0.6667, 0.1617], ["Ga", 0.3333, 1.0, 0.1617], ["Ga", 0.1667, 0.1667, 0.1617], ["Ga", 0.3333, 0.5, 0.1617], ["Ga", 0.5, 0.8333, 0.1617], ["Ga", 0.5, 0.3333, 0.1617], ["Ga", 0.6667, 0.6667, 0.1617], ["Ga", 0.8333, 1.0, 0.1617], ["Ga", 0.6667, 0.1667, 0.1617], ["Ga", 0.8333, 0.5, 0.1617], ["Ga", 0.0, 0.8333, 0.1617], ["Ga", 1.0, 0.3333, 0.1617], ["N", 0.0, 0.5, 0.1749], ["N", 0.1667, 0.8333, 0.1749], ["N", 0.0, 0.0, 0.1749], ["N", 0.1667, 0.3333, 0.1749], ["N", 0.3333, 0.6667, 0.1749], ["N", 0.3333, 0.1667, 0.1749], ["N", 0.5, 0.5, 0.1749], ["N", 0.6667, 0.8333, 0.1749], ["N", 0.5, 0.0, 0.1749], ["N", 0.6667, 0.3333, 0.1749], ["N", 0.8333, 0.6667, 0.1749], ["N", 0.8333, 0.1667, 0.1749], ["Ga", 0.0, 0.5, 0.2155], ["Ga", 0.1667, 0.8333, 0.2155], ["Ga", 0.0, 0.0, 0.2155], ["Ga", 0.1667, 0.3333, 0.2155], ["Ga", 0.3333, 0.6667, 0.2155], ["Ga", 0.3333, 0.1667, 0.2155], ["Ga", 0.5, 0.5, 0.2155], ["Ga", 0.6667, 0.8333, 0.2155], ["Ga", 0.5, 0.0, 0.2155], ["Ga", 0.6667, 0.3333, 0.2155], ["Ga", 0.8333, 0.6667, 0.2155], ["Ga", 0.8333, 0.1667, 0.2155], ["N", 0.1667, 0.6667, 0.2288], ["N", 0.3333, 1.0, 0.2288], ["N", 0.1667, 0.1667, 0.2288], ["N", 0.3333, 0.5, 0.2288], ["N", 0.5, 0.8333, 0.2288], ["N", 0.5, 0.3333, 0.2288], ["N", 0.6667, 0.6667, 0.2288], ["N", 0.8333, 1.0, 0.2288], ["N", 0.6667, 0.1667, 0.2288], ["N", 0.8333, 0.5, 0.2288], ["N", 0.0, 0.8333, 0.2288], ["N", 1.0, 0.3333, 0.2288], ["H", 0.3333, 1.0, 0.25], ["H", 0.1667, 0.1667, 0.25], ["H", 0.3333, 0.5, 0.25], ["H", 0.5, 0.8333, 0.25], ["H", 0.6667, 0.6667, 0.25], ["H", 0.6667, 0.1667, 0.25], ["H", 0.8333, 0.5, 0.25], ["H", 0.0, 0.8333, 0.25], ["H", 1.0, 0.3333, 0.25], ["N", 0.1366, 0.6313, 0.9079], ["Al", 0.0137, 0.013, 0.6888], ["Al", 0.5139, 0.6743, 0.635], ["O", 0.841, 0.1407, 0.6218], ["Al", 0.337, 0.1576, 0.8996], ["N", 0.4641, 0.7983, 0.9061], ["N", 0.658, 0.0172, 0.672], ["Al", 0.2883, 0.6211, 0.8932], ["O", 0.2144, 0.3273, 0.7648], ["Al", 0.0419, 0.5584, 0.696], ["N", 0.3279, 0.1561, 0.9607], ["Al", 0.1485, 0.8079, 0.8945], ["N", 0.3388, 0.8421, 0.6722], ["Al", 0.4913, 0.3267, 0.9507], ["Al", 0.3656, 0.6941, 0.6856], ["N", 0.6961, 0.3594, 0.8227], ["Al", 0.6621, 0.2859, 0.9153], ["O", 0.9649, 0.3116, 0.9103], ["Si", 0.3005, 0.0089, 0.7955], ["Al", 0.0003, 0.484, 0.7851], ["Si", 0.1738, 0.0101, 0.6362], ["O", 0.4437, 0.9833, 0.8596], ["Al", 0.7609, 0.5447, 0.8216], ["Al", 0.1511, 0.6541, 0.9466], ["N", 0.0415, 0.9907, 0.7246], ["Al", 0.3414, 0.8516, 0.6352], ["N", 0.1624, 0.7854, 0.8572], ["Al", 0.6976, 0.7788, 0.6936], ["Al", 0.6139, 0.9279, 0.7389], ["N", 0.8163, 0.4659, 0.91], ["Al", 0.8187, 0.6178, 0.8923], ["N", 0.686, 0.6537, 0.8134], ["O", 0.0041, 0.0238, 0.9607], ["Al", 0.4015, 0.622, 0.7401], ["N", 0.5009, 0.4961, 0.9601], ["N", 0.356, 0.2086, 0.7248], ["N", 0.34, 0.3264, 0.673], ["Al", 0.7195, 0.784, 0.8392], ["N", 0.9873, 0.6715, 0.6737], ["N", 0.2755, 0.0654, 0.8282], ["Al", 0.7991, 0.5593, 0.6894], ["Al", 0.7489, 0.0167, 0.7912], ["Al", 0.4004, 0.7817, 0.7926], ["Al", 0.0013, 0.1745, 0.6399], ["O", 0.4711, 0.9638, 0.96], ["O", 0.3414, 0.2559, 0.87], ["N", 0.1701, 0.339, 0.9592], ["N", 0.3365, 0.4727, 0.7149], ["O", 0.9775, 0.7904, 0.9012], ["Si", 0.3033, 0.7988, 0.7336], ["N", 0.0954, 0.1957, 0.848], ["N", 0.9537, 0.3739, 0.7541], ["Al", 0.7909, 0.3231, 0.7354], ["Al", 0.9925, 0.7795, 0.7798], ["Al", 0.9747, 0.4635, 0.8932], ["N", 0.4475, 0.7844, 0.7199], ["N", 0.2539, 0.4919, 0.8637], ["Al", 0.9119, 0.0606, 0.8467], ["N", 0.1715, 0.8553, 0.6237], ["Al", 0.6693, 0.0037, 0.6358], ["N", 0.5194, 0.6714, 0.6726], ["Al", 0.5049, 0.0162, 0.6895], ["Al", 0.2069, 0.0178, 0.739], ["N", 0.3343, 0.8845, 0.8087], ["Al", 0.6338, 0.2588, 0.7909], ["Si", 0.8954, 0.9406, 0.7451], ["N", 0.8299, 0.6691, 0.6221], ["N", 0.3445, 0.3677, 0.8216], ["Al", 0.0956, 0.376, 0.8421], ["N", 0.6632, 0.8301, 0.9585], ["N", 0.4945, 0.5025, 0.6211], ["N", 0.3243, 0.1625, 0.6227], ["O", 0.8278, 0.1544, 0.86], ["N", 0.509, 0.5543, 0.7583], ["Al", 0.2676, 0.4316, 0.7961], ["N", 0.0811, 0.3904, 0.8034], ["Al", 0.5037, 0.5042, 0.6885], ["Al", 0.1566, 0.5032, 0.6378], ["N", 0.9956, 0.4903, 0.9604], ["Al", 0.4963, 0.8271, 0.9447], ["N", 0.3105, 0.9806, 0.9083], ["O", 0.334, 0.6561, 0.9596], ["N", 0.6847, 0.6139, 0.709], ["N", 0.5862, 0.862, 0.7761], ["N", 0.0054, 0.1794, 0.6797], ["O", 0.6627, 0.3411, 0.9586], ["N", 0.3707, 0.5185, 0.9101], ["Al", 0.5402, 0.6772, 0.896], ["Al", 0.1672, 0.827, 0.6867], ["O", 0.8491, 0.6145, 0.8559], ["O", 0.4494, 0.1307, 0.7798], ["O", 0.8528, 0.866, 0.6713], ["N", 0.964, 0.6219, 0.8021], ["Al", 0.9935, 0.3248, 0.948], ["Si", 0.3462, 0.1821, 0.6876], ["Al", 0.7875, 0.0847, 0.6988], ["Al", 0.7954, 0.2796, 0.8362], ["Al", 0.9965, 0.6697, 0.636], ["O", 0.3473, 0.6812, 0.6227], ["Al", 0.8392, 0.506, 0.9486], ["O", 0.7807, 0.9512, 0.8222], ["N", 0.1793, 0.0155, 0.6733], ["N", 0.1646, 0.3395, 0.6247], ["Al", 0.8166, 0.1455, 0.8973], ["O", 0.2092, 0.2037, 0.913], ["O", 0.5008, 0.2855, 0.9153], ["Al", 0.4807, 0.9745, 0.894], ["O", 0.2961, 0.6968, 0.7613], ["N", 0.7627, 0.9229, 0.7201], ["Al", 0.5687, 0.6726, 0.7892], ["N", 0.0287, 0.5352, 0.6217], ["O", 0.8539, 0.8936, 0.8641], ["Si", 0.3023, 0.9227, 0.8413], ["N", 0.661, 0.1154, 0.7248], ["N", 0.8167, 0.6458, 0.9612], ["Al", 0.4091, 0.5435, 0.839], ["O", 0.8552, 0.0123, 0.9125], ["O", 0.734, 0.1648, 0.8033], ["Si", 0.2596, 0.2109, 0.838], ["N", 0.8468, 0.1657, 0.9609], ["N", 0.6479, 0.1253, 0.9055], ["N", 0.1599, 0.9424, 0.7742], ["Al", 0.3586, 0.3673, 0.7422], ["Al", 0.0203, 0.2635, 0.7695], ["Al", 0.2658, 0.3557, 0.8872], ["N", 0.902, 0.0702, 0.7675], ["O", 0.6327, 0.3307, 0.6196], ["N", 0.3553, 0.9732, 0.7294], ["N", 0.1772, 0.5196, 0.6761], ["N", 0.4744, 0.1565, 0.6747], ["Al", 0.839, 0.8389, 0.635], ["N", 0.5065, 0.0102, 0.6216], ["Al", 0.3325, 0.3356, 0.6349], ["N", 0.1503, 0.7124, 0.7172], ["Al", 0.1945, 0.3645, 0.6889], ["Al", 0.3181, 0.9808, 0.9474], ["N", 0.0161, 0.0075, 0.6248], ["N", 0.1785, 0.8169, 0.9603], ["N", 0.3954, 0.6234, 0.8064], ["Al", 0.3402, 0.4949, 0.9472], ["N", 0.7065, 0.6914, 0.9082], ["N", 0.6557, 0.3401, 0.7546], ["Al", 0.0146, 0.6286, 0.8412], ["Al", 0.6603, 0.4989, 0.6318], ["Al", 0.8656, 0.866, 0.8991], ["O", 0.8563, 0.4441, 0.7049], ["Al", 0.4988, 0.1639, 0.7411], ["Al", 0.8332, 0.0048, 0.9497], ["N", 0.9679, 0.4392, 0.8543], ["N", 0.8471, 0.7726, 0.7596], ["Al", 0.5, 0.1702, 0.6372], ["N", 0.6733, 0.8384, 0.622], ["Al", 0.6929, 0.6063, 0.7466], ["Al", 0.1683, 0.1719, 0.9487], ["O", 0.6492, 0.4782, 0.6668], ["O", 0.5556, 0.6807, 0.8593], ["Al", 0.676, 0.6643, 0.9471]]}, "definitions": "The barrier for holes is the channel's valence edge less the insulator's, and that for electrons is the insulator's conduction edge less the channel's. By our own rule, the glass's valence edge passes over one filled level for every 20 anions, which in oxides usually puts it 0.2 to 0.7 eV under the highest, and with nitrogen can put it further. Its conduction edge passes over up to as many empty levels that are spread over fewer than ten atoms.", "run_times": ["r²SCAN and HSE06 on the channel's crystal (4 atoms): 11 s on 16 vCPUs (Intel Xeon).", "melt, quench and vibrations of the glass with PET-MAD, 6 runs (131 atoms): 1,209 to 3,843 s each on 4 vCPUs (AMD EPYC, Intel Xeon).", "r²SCAN relaxation of the glass in the DFT code, 6 runs (131 atoms): 107 to 351 s each on 16 vCPUs (AMD EPYC, Intel Xeon).", "levels of the glass in the DFT code, once with HSE06 and twice with dielectric-dependent PBE0, 6 runs (131 atoms): 126 to 212 s each on 16 vCPUs (AMD EPYC, Intel Xeon).", "melt and quench of the insulator on the channel with PET-MAD, 10 runs (325 atoms): 1,555 to 1,961 s each on 16 vCPUs (AMD EPYC).", "r²SCAN relaxation of the stack in the DFT code, 10 runs (415 atoms): 449 to 1,311 s each on 16 vCPUs (Intel Xeon)."]}